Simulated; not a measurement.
{"formula": "YCu2Sb2", "space_group": "Cmcm", "property": "plasma frequency and Fermi velocity", "method": {"name": "r²SCAN", "program": "The DFT code and BoltzTraP2 26.3.1", "known_error": "In our tests on 28 metals, its plasma frequencies missed the measured ones by 13% in the median and were mostly too high, most of all in the magnets Fe and FeSn, at 1.7 and 2.6 times the measured."}, "notes": ["BoltzTraP2 interpolated the bands from 1199 irreducible k-points. The sums over the Fermi surface are at 300 K, without spin–orbit coupling. The plasma frequency is Drude's, unscreened. All electrons are taken to have one mean free path λ, which isn't calculated. Correlations that make electrons heavier are left out."], "structure": {"cell": {"a": 4.296, "b": 22.381, "c": 4.281}, "sites": [["Y", "4c", 0, 0.1406, 0.25], ["Cu", "4c", 0, 0.5291, 0.25], ["Cu", "4c", 0, 0.9714, 0.25], ["Sb", "4c", 0, 0.4023, 0.25], ["Sb", "4c", 0, 0.7499, 0.25]], "relaxed_in": "r²SCAN", "starting_structure": "a calculated one from the Alexandria database"}, "values": {"plasma_frequency_eV": 4.19, "rms_fermi_velocity_1e5_m_per_s": 7.78, "resistivity_times_mean_free_path_1e-16_ohm_m2": 24.6, "lowest_plasma_frequency_eV": 1.72, "highest_plasma_frequency_eV": 5.02, "resistivity_times_mean_free_path_along_best_axis_1e-16_ohm_m2": 17.8, "resistivity_times_mean_free_path_along_worst_axis_1e-16_ohm_m2": 99.2}, "ground_state": {"method": "r²SCAN", "program": "dft", "energy_above_hull_meV_per_atom": 35, "magnetic_order": "none"}, "notes_on_the_results": {"notes": ["The plasma frequency is 5.02 eV along c, 4.96 along a and 1.72 along b, with a root mean square of 4.19. On their own k-mesh, these sums have 0.23 states per eV and atom at the Fermi level.", "The resistivity times λ is 17.8 × 10⁻¹⁶ Ω m² along c, 18.0 along a and 99.2 along b, with a harmonic mean of 24.6."]}, "run_times": {"this_property": ["r²SCAN single point with band energies, 7 runs (10 atoms, 243 k-points): from 10 s (bands at 192 k-points) to 29 s (bands at 1,199 k-points) on 16 vCPUs (AMD EPYC), summing to 2.1 min.", "BoltzTraP2, band interpolation and Boltzmann transport, 4 runs (10 atoms): from 5 s (5 bands, 85 irreducible k-points) to 10 s (6 bands, 1,199 irreducible k-points) on 4 vCPUs (AMD EPYC), summing to 28 s.", "Together these used 35 vCPU-minutes."]}}